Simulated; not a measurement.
{"formula": "RbGaCr2O8", "space_group": "C2/m", "property": "point defect", "of": {"defect": "interstitial Ga"}, "method": {"name": "r²SCAN supercell at one k-point, searched from several starting structures in PBEsol, relaxed in VASP, given its energies by single points in our DFT code, corrected for its size, and set against HSE06's band edges", "program": "VASP 6.6.1 for the supercells' structures, with our DFT code for their energies, our DFT code for the band edges and the permittivity, and pydefect 0.10.1 for the correction", "known_error": "This sort of defect wasn't checked systematically, but donors' levels deeper than 0.1 eV were 0.4 eV from measured ones on average, and anion vacancies' 0.6 eV; formation energies were 0.5 eV off for Schottky and Frenkel pairs, nearly all in halides, and a like calculation of neutral oxygen vacancies was 0.8 eV off. All those tests but the oxygen vacancies' had VASP's energies for the supercells, and not our DFT code's. The cells weren't relaxed again in our DFT code, which would usually change the energies only slightly. A capture's relaxation and emission peak are more sensitive to that."}, "notes": ["Charges from +3 to −1 were calculated, in a supercell of 48 atoms whose images lie 9.7 Å apart. There, at one mean-value k-point, away from Γ, VASP relaxed eleven defect structures with PBEsol, and then, with r²SCAN, the best at each charge that the defect held. A relaxation stops, often at its first step in the second functional, once it is predicted to gain under 4 meV more in the first or 8 meV in the second, and that gain is counted. One that runs out of steps may have up to 50 meV left. The size correction (after Kumagai and Oba) uses a static permittivity of 5.4 to 9.1 by axis.", "The remaining notes are on the crystal's structure and ground state.", "In a chromate or an alkali metal's vanadate, the gap in r²SCAN can be too wide, as four were by 15 to 23% in our tests."], "caution": "Some of these results are doubtful; see the notes after them.", "values": {"host_band_gap_eV": 3.76, "stable_charges": [3, 2, 1, 0], "transition_levels": [{"charges": "+3/+2", "above_valence_band_eV": 0.96, "below_conduction_band_eV": 2.8}, {"charges": "+2/+1", "above_valence_band_eV": 2.65, "below_conduction_band_eV": 1.12}, {"charges": "+1/0", "above_valence_band_eV": 2.65, "below_conduction_band_eV": 1.11}], "formation_energy_with_fermi_level_at_valence_band_top_eV": {"+3": -1.79, "+2": -0.83, "+1": 1.82, "0": 4.47}, "formation_energy_with_fermi_level_in_mid_gap_eV": 2.94, "growth_for_these_energies": {"chemical_potentials_from_elements_at_0_K_eV": {"Ga": -4.36}, "in_equilibrium_with": ["solid Ga₂O₃ from the Materials Project", "solid Rb₂Cr₂O₇ from the Materials Project", "solid RbCr₃O₈ from the Materials Project"]}, "unpaired_electrons": {"+3": 0, "+2": 1, "+1": 0, "0": 1}, "capture_of_a_carrier": {"charge_before": 1, "captures": "hole", "zero_phonon_line_eV": 2.65, "relaxation_energy_eV": 1.88, "mean_phonon_energy_meV": 27, "huang_rhys_factor": 70.6, "classical_barrier_to_nonradiative_capture_eV": 0.08, "emission_peak_if_radiative_eV": null, "emission_width_at_300_K_eV": null}}, "structure": {"cell": {"a": 8.59, "b": 5.442, "c": 8.035, "beta": 95.94}, "sites": [["Rb", "2a", 0, 0, 0], ["Ga", "2c", 0, 0, 0.5], ["Cr", "4i", 0.3771, 0, 0.695], ["O", "4i", 0.2278, 0, 0.5518], ["O", "4i", 0.3231, 0, 0.8794], ["O", "8j", 0.0159, 0.2491, 0.327]], "relaxed_in": "r²SCAN", "starting_structure": "a calculated one from the Materials Cloud three-dimensional crystals database, as copied in the data set Massive Atomic Diversity"}, "ground_state": {"method": "r²SCAN", "program": "our DFT code", "energy_above_hull_meV_per_atom": 0, "magnetic_order": "none"}, "notes_on_the_results": {"notes": ["Aligned by the mean electrostatic potential, HSE06's valence-band top lies 0.67 eV below r²SCAN's, and its conduction-band bottom 0.44 eV above r²SCAN's, whose gap is 2.65 eV with the supercell's settings. Unless it is said below, a deep level stays put while those edges move, so its depth changes by that edge's shift.", "The formation energies and levels are from single points in our DFT code with r²SCAN, at the same k-point, on the structures that VASP relaxed: the perfect cell's and the defect's at charges of +3, +2, +1 and 0. The elements' energies are our DFT code's too, as the chemical potentials are. The structures, the spins, the orbitals that decide which states count and the relaxation that follows a capture are VASP's. So are r²SCAN's own gap and band edges above, and the energy by which the perfect crystal traps a carrier, which therefore compares only roughly with the energies here.", "At a charge of +3, it has 5 O at 1.89 to 2.04 Å, and 5 O atoms have moved 0.7 to 0.9 Å off their sites. At a charge of +2, with one unpaired electron and 82% of the atoms' spin on one Cr, it has 5 O at 1.90 to 2.05 Å, and 5 O atoms have moved 0.7 to 0.8 Å off their sites. At a charge of +1, it has 3 O at 2.14 Å. At a charge of 0, with one unpaired electron and 68% of the atoms' spin on two Cr, it has 3 O at 1.92 to 1.98 Å.", "By these energies the crystal can't form from O₂ at 1000 K and 1 bar (−1.10 eV for O), so the growth that needs the least of that gas is taken, whether or not it is the best. From its element at 0 K, whatever else that would form, it costs 4.36 eV less.", "At a charge of +1 the defect can capture a hole from the valence-band top, which frees 2.65 eV. The atoms then move, by 9.4 amu^½ Å in mass-weighted distance, and give 1.88 eV to phonons, so the emission peaks at 0.76 eV. Of that relaxation, 0.35 eV is the correction for the cell's size, mostly for the ions' polarisation beyond it. The motion and its forces are only those within the cell. By the forces that set off that motion, the phonons' mean energy is 27 meV, and so the Huang–Rhys factor is 71. That makes the band 0.53 eV wide at half its height in the cold, and 0.77 eV at 300 K. The two states' parabolas cross 0.08 eV up, which is the classical barrier to capture without light. Any error in HSE06's gap passes into these energies. Stiff modes rule the phonons' mean energy, so the Huang–Rhys factor is a lower bound. By these energies so much of what the capture frees goes to phonons that it would hardly give light, so its peak and width are only for information. The hole is taken from its band's edge, though by this method it first traps itself in this crystal, by 0.38 eV, which would lower the zero-phonon line by as much. In our tests in GaN, this method's emission peaks were 0.15 to 0.9 eV too low.", "With the Fermi level less than 0.60 eV above the valence-band top its energy is below zero, so it would form until it had pushed the Fermi level back.", "The size correction reaches 2.7 eV, so the energy at a charge of +3 is less sure. The charge +1 is stable by only 0.01 eV, which is within this method's error, so it may not be stable at all. Each charge's spin was chosen at a k-point that splits degenerate levels, and in PBEsol unless another came close there, so a higher one may be the true one. Only its likeliest places were calculated, so a lower one may have been missed. Only the nearest neighbours are listed, so longer bonds may be left out. In such a compound of Cr, HSE06's gap may be too wide as well as too narrow, and the levels' depths err with it. The edges' error also passes into the formation energies of charged states, and of those with a shallow or localised carrier."]}, "run_times": {"this_property": ["Our DFT code, r²SCAN single point (12 atoms, 48 k-points): 9 s on 4 vCPUs (Intel Xeon).", "Our DFT code, HSE06 single point with band energies (12 atoms, 63 k-points, bands at 5 k-points): 86 s on 16 vCPUs (AMD EPYC).", "Our DFT code, r²SCAN single point with band energies (12 atoms, 108 k-points, bands at 4 k-points): 12 s on 4 vCPUs (Intel Xeon).", "Our DFT code, r²SCAN DFPT Γ-point phonons, permittivity and Born charges with their ground state (12 atoms, 96 k-points, further k-points of its own for the field's response): 29 s on 16 vCPUs (AMD EPYC).", "pydefect, finite-size charge corrections, 15 runs: 2 to 3 s each on 4 vCPUs, summing to 31 s.", "Our DFT code, r²SCAN single point, 5 runs (1 k-point): from 11 s (48 atoms) to 27 s (49 atoms, spin-polarised) on 4 vCPUs (Intel Xeon), summing to 86 s.", "Its runs, timed or not, include those on the perfect crystal, and any on an element, but not those behind its hull of competing phases."]}}